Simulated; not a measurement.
{"material": "amorphous In₃₈Hf₂₉Zn₂₃Sn₁₀ oxide", "family": "amorphous oxide semiconductors", "design": {"base": "In", "second": "Zn", "second_percent": 23, "third": "Hf", "third_percent": 29, "fourth": "Sn", "fourth_percent": 10}, "nominal_atomic_percent": {"Hf": 11.24, "In": 14.73, "O": 61.24, "Sn": 3.88, "Zn": 8.91}, "method": "One cell of this glass, which learned potentials quenched from the melt and DFT then relaxed. One cell's values scatter about the glass's. Springs kept the hot anions from pairing. So fast a quench leaves more disorder than a real glass has, and the composition may really crystallise or unmix. VASP then calculated the cells in r²SCAN+rVV10 at one k-point, without spin. A cell counts as relaxed if no force is over 0.15 eV/Å. A learned potential proposes how the ions follow a strain or a field, and directions in which it slides are pinned. That can leave one cell's modulus a fifth too high. The moduli are Voigt's averages, an upper bound. Neighbours are counted within 1.32 times the cation's usual distance to its three nearest anions, and their means are over the cations. The mean bond length averages each kind of bond's median. The formation energy is from the elements' crystals and molecules, whose runs had their own cutoff and k-meshes, with no correction. The electrons' responses are plain r²SCAN's. ε∞ is from our DFT code, by perturbation theory on a 3×3×3 mesh, with the cells as VASP had relaxed them. The ions' part of κ is VASP's, with Born charges from a finite field at one k-point. The spectrum is VASP's, of independent electrons on a 3×3×3 mesh, with the empty bands raised by HSE06's shift. Tauc's line is fitted where α is 30,000 to 200,000 per cm, and no gap is given where it ends well below the cells' lowest transitions. The index is at 633 nm, from our DFT code's ε∞, with that spectrum's dispersion.", "check_against_measurements": {"summary": "Against measurements on dense films and bulk glasses of oxides and oxynitrides, this method's mean error, and its root-mean-square error in a change, were: density 1% low and 5% (45 cases); Young's modulus 18% low and 21% (29 cases); index 1% high and 3% (34 cases); dielectric constant κ 3% low and 37% (76 cases); Tauc gap 13% low and 23% (31 cases, and 1 with no value). Over amorphous materials of all sorts, they were 1% high and 2% for 50 bond lengths, and 1% high and 13% for 53 coordination numbers. No formation energy or thermal conductivity was compared. Those cases had ε∞ from VASP's finite field at one k-point, so the index and κ with our DFT code's ε∞ haven't been compared with measurements.", "properties": {"density": {"bar": "met", "least_change_taken_as_resolved": "12%"}, "Young's modulus": {"bar": "missed, with an error in a change of 21% (23% among films), against a bar of 11% and 64% for predicting no change", "least_change_taken_as_resolved": "26%"}, "refractive index": {"bar": "missed, with an error in a change of 4.1% among films, against a bar of 3.5% and 19% for predicting no change", "least_change_taken_as_resolved": "7%"}, "dielectric constant κ": {"bar": "missed, with an error in a change of 37% (45% among films), against a bar of 15% and 90% for predicting no change", "least_change_taken_as_resolved": "57%"}, "mean bond length": {"bar": "missed, with an error in a change of 2.7% among films, against a bar of 2% and 22% for predicting no change", "least_change_taken_as_resolved": "4%"}, "mean coordination number": {"bar": "missed, with an error in a change of 13% (15% among films), against a bar of 10% and 69% for predicting no change", "least_change_taken_as_resolved": "17%"}}}, "atoms_in_the_cell": {"Hf": 11, "In": 14, "O": 60, "Sn": 4, "Zn": 9}, "density_g_per_cm3": 7.161, "youngs_modulus_gpa": 97.194, "mean_coordination": 5.368, "mean_bond_length_angstrom": 2.092, "formation_energy_ev_per_atom": -2.344, "static_dielectric_constant": 14.428, "refractive_index": 2.079, "bulk_modulus_gpa": 98.578, "shear_modulus_gpa": 36.384, "electronic_dielectric_constant": 4.151, "hse06_gap_between_levels_at_gamma_ev": 2.873, "failures": [], "structure_from_the_learned_potential": {"cubic_cell_side_angstrom": 10.925, "positions_angstrom": {"Hf": [[7.561, 10.383, 7.702], [8.802, 7.853, 5.476], [5.395, 9.77, 5.245], [10.713, 9.197, 8.618], [7.733, 7.128, 9.609], [8.309, 1.582, 1.464], [10.528, 3.485, 0.467], [4.894, 2.123, 1.187], [7.059, 2.678, 9.493], [0.764, 7.0, 6.707], [4.983, 1.714, 7.21]], "In": [[7.886, 1.126, 4.962], [6.401, 6.686, 3.998], [3.006, 1.768, 4.2], [2.728, 10.292, 7.238], [2.661, 4.655, 1.498], [3.466, 4.686, 5.967], [6.048, 10.241, 10.884], [4.995, 7.391, 0.392], [1.227, 3.817, 8.368], [0.57, 9.93, 4.516], [2.461, 1.113, 10.162], [0.667, 5.127, 3.972], [8.842, 4.669, 6.722], [4.504, 4.676, 9.586]], "O": [[3.345, 3.052, 0.039], [10.687, 6.953, 4.927], [1.251, 7.652, 0.464], [6.673, 1.434, 0.206], [7.949, 6.028, 5.394], [2.074, 6.297, 2.953], [5.115, 9.108, 1.54], [8.472, 3.019, 7.935], [7.037, 6.809, 0.531], [3.322, 1.203, 8.137], [8.933, 0.65, 6.739], [3.775, 0.182, 5.512], [10.028, 3.994, 4.848], [8.982, 0.881, 3.256], [9.387, 10.693, 8.981], [8.055, 7.862, 3.491], [3.744, 5.821, 0.255], [1.061, 0.995, 4.332], [4.377, 0.606, 10.858], [7.14, 8.907, 6.323], [2.476, 6.559, 5.837], [8.922, 2.418, 10.31], [10.558, 9.399, 2.474], [4.926, 8.091, 4.26], [6.987, 9.065, 9.248], [1.959, 3.646, 4.894], [4.431, 9.121, 7.002], [6.892, 5.017, 2.886], [5.629, 6.515, 9.195], [6.146, 3.912, 10.839], [9.772, 8.135, 7.221], [9.648, 8.038, 9.941], [0.396, 2.268, 7.164], [5.031, 5.298, 4.816], [8.84, 3.593, 1.765], [4.12, 8.777, 9.943], [3.943, 0.942, 2.578], [9.461, 9.668, 4.819], [6.445, 0.886, 8.657], [4.093, 3.544, 2.666], [6.502, 2.255, 2.576], [3.102, 4.521, 7.988], [1.492, 10.259, 9.03], [5.566, 3.337, 8.199], [2.256, 9.1, 3.465], [9.487, 5.358, 10.922], [8.202, 5.841, 8.308], [0.589, 2.241, 9.748], [6.301, 0.468, 6.294], [0.733, 4.086, 2.055], [10.403, 1.577, 1.202], [4.539, 2.752, 5.463], [7.398, 3.164, 5.041], [1.027, 4.754, 10.288], [7.959, 10.396, 1.145], [1.988, 10.547, 0.762], [0.037, 5.219, 7.287], [6.803, 10.416, 3.954], [1.074, 9.227, 6.53], [1.031, 7.459, 8.713]], "Sn": [[8.502, 9.736, 2.946], [9.891, 1.656, 8.417], [5.736, 3.619, 3.911], [0.07, 6.522, 10.291]], "Zn": [[3.484, 10.074, 2.061], [3.122, 7.455, 4.212], [1.08, 7.992, 2.298], [0.258, 2.457, 5.262], [0.307, 10.911, 1.526], [8.551, 4.097, 3.632], [2.317, 8.983, 10.455], [7.542, 4.986, 0.991], [4.898, 7.989, 8.341]]}}, "structure_relaxed_by_dft": {"cubic_cell_side_angstrom": 10.906, "positions_angstrom": {"Hf": [[7.545, 10.349, 7.68], [8.781, 7.833, 5.455], [5.383, 9.755, 5.215], [10.689, 9.195, 8.591], [7.731, 7.097, 9.603], [8.296, 1.581, 1.465], [10.513, 3.485, 0.469], [4.884, 2.135, 1.182], [7.038, 2.671, 9.477], [0.755, 6.988, 6.697], [4.979, 1.704, 7.198]], "In": [[7.891, 1.121, 4.954], [6.384, 6.675, 3.972], [3.0, 1.773, 4.193], [2.723, 10.274, 7.227], [2.651, 4.654, 1.502], [3.478, 4.676, 5.974], [6.023, 10.23, 10.851], [4.989, 7.39, 0.392], [1.217, 3.809, 8.343], [0.559, 9.911, 4.511], [2.445, 1.117, 10.144], [0.683, 5.108, 3.985], [8.806, 4.638, 6.691], [4.488, 4.675, 9.577]], "O": [[3.323, 3.061, 0.048], [10.671, 6.937, 4.906], [1.251, 7.633, 0.471], [6.66, 1.433, 0.209], [7.93, 6.01, 5.368], [2.081, 6.28, 2.95], [5.103, 9.107, 1.537], [8.442, 3.0, 7.92], [7.025, 6.808, 0.549], [3.301, 1.219, 8.112], [8.933, 0.631, 6.731], [3.77, 0.189, 5.499], [10.016, 3.983, 4.846], [8.986, 0.876, 3.244], [9.339, 10.661, 8.972], [8.038, 7.843, 3.471], [3.744, 5.821, 0.27], [1.057, 0.989, 4.307], [4.376, 0.643, 10.803], [7.116, 8.882, 6.292], [2.468, 6.532, 5.83], [8.901, 2.418, 10.299], [10.537, 9.365, 2.467], [4.914, 8.082, 4.229], [6.966, 9.029, 9.219], [1.965, 3.628, 4.906], [4.441, 9.124, 6.985], [6.877, 5.003, 2.879], [5.635, 6.492, 9.188], [6.117, 3.897, 10.831], [9.748, 8.12, 7.198], [9.63, 8.027, 9.915], [0.381, 2.258, 7.151], [5.028, 5.298, 4.814], [8.822, 3.588, 1.758], [4.13, 8.775, 9.91], [3.923, 0.947, 2.565], [9.434, 9.652, 4.813], [6.438, 0.877, 8.639], [4.099, 3.549, 2.659], [6.494, 2.244, 2.579], [3.092, 4.52, 7.988], [1.482, 10.253, 9.016], [5.55, 3.33, 8.184], [2.247, 9.084, 3.478], [9.459, 5.361, 10.904], [8.202, 5.815, 8.287], [0.576, 2.239, 9.734], [6.296, 0.459, 6.275], [0.723, 4.084, 2.067], [10.396, 1.578, 1.199], [4.547, 2.749, 5.462], [7.401, 3.158, 5.048], [1.011, 4.744, 10.263], [7.938, 10.378, 1.132], [1.998, 10.527, 0.764], [0.023, 5.211, 7.276], [6.798, 10.401, 3.936], [1.058, 9.21, 6.535], [1.03, 7.458, 8.698]], "Sn": [[8.488, 9.713, 2.927], [9.864, 1.646, 8.411], [5.737, 3.612, 3.917], [0.071, 6.517, 10.27]], "Zn": [[3.468, 10.046, 2.08], [3.119, 7.433, 4.21], [1.076, 7.967, 2.308], [0.247, 2.436, 5.245], [0.323, 10.896, 1.55], [8.548, 4.103, 3.624], [2.321, 8.962, 10.432], [7.52, 4.976, 0.993], [4.94, 7.986, 8.318]]}}, "run_times": ["r²SCAN response to a field in our DFT code, 4 runs (98 to 103 atoms): 35 to 37 s each on one H100."]}